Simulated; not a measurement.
{"material": "PtSSe (Se–Pt–S from the bottom) on HfS₂, antiparallel", "series": ["One layer on HfS₂, antiparallel, on a common lattice: the upper layer changes", "PtSSe (Se–Pt–S from the bottom) on one layer, antiparallel, on a common lattice: the lower layer changes"], "method": "Plane-wave PAW DFT in VASP, with static nuclei and a dipole correction, for a free-standing stack. It's relaxed in r²SCAN+rVV10 at 400 eV and 12×12 k-points, and again in each of rev-vdW-DF2, optB86b-vdW and LDA, on that method's own lattice. The layers are strained to one lattice, at which their tensions cancel, so there is no moiré. HSE06-D3(BJ) gives single points on the r²SCAN+rVV10 structures, at 350 eV and 9×9 k-points. Levels are generalised Kohn–Sham ones, on the mesh and the lines of symmetry, or for HSE06 on its mesh and at the main method's edges and valleys. Spin–orbit coupling is left out unless it's named, and starts with spin were tried in r²SCAN+rVV10. Each layer's type of structure is assumed, and it may never have been made in that form. The whole upper layer is shifted along the cell's long diagonal, and at each shift only its mean place in the plane is held. Each stacking keeps its symmetry, which in the hollows is threefold. Barriers and stresses are read from a Fourier series through those energies and slopes. Real bilayers switch by moving their walls, so the barrier gives no coercive field. The FFT grids are set by hand, so that compared runs share them, and VASP warns wherever one is under its accurate size.", "definitions": "In the eclipsed stacking the facing anions lie over each other, and the hollow ones are a third and two thirds of the cell's long diagonal from it. A stacking's letters are its planes' sites from the bottom, with capitals for the anions and a space between layers. Two layers are parallel if the sites run the same way from the first plane of each to its second. The binding energy is against the layers alone on the same lattice, per area of one interface, and a spacing is between the facing planes of atoms. The potential's step is the electrostatic potential in the vacuum above less that below, and so is positive where the dipole points up. An electron's vacuum level is that much higher below than above. The polarisation is the dipole per area, which is ε₀ times the step. The moved electrons are those that cross the middle of a gap as the layers are put together.", "known_errors": ["Against measurements, r²SCAN+rVV10's mean absolute error, as a share of their mean, is 16% for the steps of BN's and four dichalcogenides' parallel stacks of 2 to 6 layers (chiefly Wang et al., arXiv:2108.07659, and Cao et al., arXiv:2407.20303; 14 values, mostly too low; 18% in changes between like cases, with 13 of 16 the right way; mark met); 2.8% for a BN bilayer's steps up to 1.7 GPa (arXiv:2609.30491; 5 values, mostly too high; 13% in changes between like cases, with 10 of 10 the right way; mark met); 6% for the splittings at K between the layers of WSe₂ (2 values; 36% in changes between like cases, with 1 of 1 the right way; mark met); 7% for bilayers' shear modes (10 values, mostly too low; 29% in changes between like cases, with 4 of 4 the right way; mark met); 6% for their breathing modes (7 values, mostly too low; 48% in changes between like cases, with 5 of 5 the right way; mark met); 51% for a shear wall's width in WS₂ (Weston et al., arXiv:1911.12664, who don't define it; 1 value, too high; mark missed); 0.3% for hexagonal layers' lattice constants, against their bulk crystals' (11 values, mostly too high; 2.2% in changes between like cases, with 53 of 53 the right way; mark met); 1.6% for the distances between layers' middles, against their bulk crystals' (13 values, mostly too high; 3.4% in changes between like cases, with 67 of 67 the right way; mark met). The marks are our own, and were set beforehand.", "Barriers and binding energies weren't checked against measurements. In an early sample of these bilayers, the bridge's energy differs from the RPA's by 6% (40 cases, and 30% at worst) in r²SCAN+rVV10, and by 77% (40 cases, mostly above, and 124% at worst) in HSE06-D3(BJ). Neither the RPA nor HSE06-D3(BJ) has its own spacings, on which that energy depends steeply.", "The LDA has no long-range dispersion. Its binding energies in an early sample of bilayers differ from r²SCAN+rVV10's by 34% (144 cases, mostly below, and 50% at worst).", "In an early sample, Quantum ESPRESSO differs from VASP by 7% (47 cases, mostly below, and at worst −9.9 against +1.9 mV) in the step, and 11% (56 cases, mostly below, and 18% at worst) in the bridge's energy. Each such percentage is the sum of the differences' sizes over the sum of the values'. A later case can differ by more than the sample's worst.", "A Janus layer's own step differs between the codes through Quantum ESPRESSO's potentials, which were made for PBE. In one MoSSe layer its step is 11% under VASP's with PseudoDojo's and 5% over with SG15's, while harder potentials move VASP's by under 2%.", "Band edges and gaps weren't checked against measurements. These methods' gaps, HSE06's included, are usually under a free layer's quasiparticle gap."], "layers_from_the_bottom": [{"layer": "HfS₂", "structure": "octahedral (T)", "r²SCAN+rVV10": {"own_lattice_constant_A": 3.627, "strain_percent": -0.29, "size_of_its_own_step_V": 0.0}}, {"layer": "PtSSe (Se–Pt–S from the bottom)", "structure": "octahedral (T)", "r²SCAN+rVV10": {"own_lattice_constant_A": 3.607, "strain_percent": 0.28, "size_of_its_own_step_V": 0.737}}], "symmetry": "The two hollow stackings aren't related by symmetry, so they can differ in energy, and their dipoles needn't be opposite.", "lattice_constant_A": {"r²SCAN+rVV10": 3.617, "rev-vdW-DF2": 3.622, "optB86b-vdW": 3.619, "LDA": 3.58}, "binding_energy_in_the_lower_hollow_meV_per_A2": {"r²SCAN+rVV10": 17.82, "LDA": 12.3}, "stackings": {"first hollow": {"sites": "AbC AcB", "spacing_A": {"r²SCAN+rVV10": 3.114, "rev-vdW-DF2": 3.034, "optB86b-vdW": 3.038, "LDA": 2.892}, "potential's_step_mV": {"r²SCAN+rVV10": -732.4, "rev-vdW-DF2": -715.0, "optB86b-vdW": -713.3, "LDA": -664.3, "HSE06-D3(BJ)": -795.7}, "upward_force_left_on_the_upper_layer_eV_per_A_per_cell": {"HSE06-D3(BJ)": -0.12}, "electrons_moved_up_1e12_per_cm2": {"r²SCAN+rVV10": [-0.29]}, "shear_mode_of_rigid_layers_per_cm": {"r²SCAN+rVV10": 15.0, "rev-vdW-DF2": 15.0, "optB86b-vdW": 15.0, "LDA": 16.1}, "breathing_mode_of_rigid_layers_per_cm": {"r²SCAN+rVV10": 29.2, "rev-vdW-DF2": 29.8, "optB86b-vdW": 29.6, "LDA": 32.3}, "gap_eV": {"r²SCAN+rVV10": 0.796, "rev-vdW-DF2": 0.496, "optB86b-vdW": 0.49, "LDA": 0.408, "HSE06": 1.224}, "valence_and_conduction_edges_against_the_vacuum_above_eV": {"r²SCAN+rVV10": [-6.67, -5.874], "rev-vdW-DF2": [-6.56, -6.065], "optB86b-vdW": [-6.514, -6.024], "LDA": [-6.511, -6.103], "HSE06": [-6.977, -5.754]}, "their_places": {"r²SCAN+rVV10": ["0.41 of the way from Γ to K, with 1% and 99% on the layers from the bottom", "M, with 99% and 1% on the layers from the bottom"], "rev-vdW-DF2 with spin–orbit coupling": ["0.41 of the way from Γ to K, with 0% and 100% on the layers from the bottom", "M, with 99% and 1% on the layers from the bottom"], "HSE06": ["Γ, with 0% and 100% on the layers from the bottom", "M, with 100% and 0% on the layers from the bottom"]}}, "second hollow": {"sites": "AbC BaC", "energy_over_the_first_hollow_meV_per_cell": {"r²SCAN+rVV10": 16.16, "optB86b-vdW": 17.05, "LDA": 24.99, "HSE06-D3(BJ)": 20.23}, "spacing_A": {"r²SCAN+rVV10": 3.187, "rev-vdW-DF2": 3.102, "optB86b-vdW": 3.107, "LDA": 2.977}, "potential's_step_mV": {"r²SCAN+rVV10": -825.0, "rev-vdW-DF2": -823.0, "optB86b-vdW": -818.9, "LDA": -801.4, "HSE06-D3(BJ)": -878.4}, "upward_force_left_on_the_upper_layer_eV_per_A_per_cell": {"HSE06-D3(BJ)": -0.12}, "electrons_moved_up_1e12_per_cm2": {"r²SCAN+rVV10": [2.24]}, "shear_mode_of_rigid_layers_per_cm": {"r²SCAN+rVV10": 11.4, "rev-vdW-DF2": 11.2, "optB86b-vdW": 11.3, "LDA": 10.5}, "breathing_mode_of_rigid_layers_per_cm": {"r²SCAN+rVV10": 26.7, "rev-vdW-DF2": 27.1, "optB86b-vdW": 27.0, "LDA": 27.3}, "gap_eV": {"r²SCAN+rVV10": 0.699, "LDA": 0.272, "HSE06": 1.142}, "valence_and_conduction_edges_against_the_vacuum_above_eV": {"r²SCAN+rVV10": [-6.663, -5.964], "LDA": [-6.506, -6.234], "HSE06": [-6.976, -5.833]}, "their_places": {"r²SCAN+rVV10": ["0.41 of the way from Γ to K, with 2% and 98% on the layers from the bottom", "M, with 99% and 1% on the layers from the bottom"], "rev-vdW-DF2 with spin–orbit coupling": ["0.41 of the way from Γ to K, with 1% and 99% on the layers from the bottom", "M, with 99% and 1% on the layers from the bottom"], "HSE06": ["0.41 of the way from Γ to K, with 2% and 98% on the layers from the bottom", "M, with 100% and 0% on the layers from the bottom"]}}, "bridge": {"sites": "midway between the hollows", "energy_over_the_first_hollow_meV_per_cell": {"r²SCAN+rVV10": 20.93, "LDA": 24.97, "HSE06-D3(BJ)": 31.97}, "spacing_A": {"r²SCAN+rVV10": 3.242, "LDA": 3.03}, "potential's_step_mV": {"r²SCAN+rVV10": -740.5, "LDA": -667.3, "HSE06-D3(BJ)": -805.3}, "upward_force_left_on_the_upper_layer_eV_per_A_per_cell": {"HSE06-D3(BJ)": -0.116}}, "eclipsed": {"sites": "AbC CbA", "energy_over_the_first_hollow_meV_per_cell": {"r²SCAN+rVV10": 73.93, "optB86b-vdW": 73.6, "LDA": 68.45, "HSE06-D3(BJ)": 123.48}, "spacing_A": {"r²SCAN+rVV10": 3.701, "rev-vdW-DF2": 3.596, "optB86b-vdW": 3.596, "LDA": 3.502}, "potential's_step_mV": {"r²SCAN+rVV10": -604.5, "rev-vdW-DF2": -544.9, "optB86b-vdW": -549.2, "LDA": -439.1, "HSE06-D3(BJ)": -687.3}, "upward_force_left_on_the_upper_layer_eV_per_A_per_cell": {"HSE06-D3(BJ)": -0.101}}}, "sliding_between_the_hollows": {"change_in_the_step_from_the_first_to_the_second_mV": {"r²SCAN+rVV10": -92.7, "rev-vdW-DF2": -108.0, "optB86b-vdW": -105.6, "LDA": -137.2, "HSE06-D3(BJ)": -82.7}, "half_the_change_in_polarisation_pC_per_m": {"r²SCAN+rVV10": 0.41, "rev-vdW-DF2": 0.478, "optB86b-vdW": 0.468, "LDA": 0.607, "HSE06-D3(BJ)": 0.366}, "methods_agree_on_that_change's_sign": "yes", "methods_agree_on_the_lower_hollow": "yes", "barrier_from_the_lower_hollow_meV_per_cell": {"r²SCAN+rVV10": 22.18, "LDA": 28.28}, "barrier_from_the_lower_hollow_meV_per_A2": {"r²SCAN+rVV10": 1.958, "LDA": 2.547}, "barrier_from_the_higher_hollow_meV_per_cell": {"r²SCAN+rVV10": 6.02, "LDA": 3.29}, "largest_shear_stress_out_of_the_lower_hollow_MPa": {"r²SCAN+rVV10": 396.0, "optB86b-vdW": 399.0, "LDA": 470.0}}, "r²SCAN+rVV10_along_the_long_diagonal": {"shift_from_the_eclipsed_stacking_A": [0.0, 1.044, 2.088, 2.61, 3.132, 3.654, 4.176, 5.22], "energy_meV_per_cell": [73.93, 46.66, 0.0, 10.0, 20.93, 20.7, 16.16, 49.77], "spacing_A": [3.701, 3.449, 3.114, 3.174, 3.242, 3.229, 3.187, 3.469], "potential's_step_mV": [-604.5, -646.3, -732.4, -725.5, -740.5, -787.5, -825.0, -668.8]}, "r²SCAN+rVV10_structure_in_the_first_hollow": {"cell_A": [[3.1321, -1.8083, 0.0], [3.1321, 1.8083, 0.0], [0.0, 0.0, 23.0]], "fractional_positions": {"S": "0.0000 0.0000 0.3137; 0.6667 0.6667 0.4393; 0.3333 0.3333 0.6863", "Hf": "0.3333 0.3333 0.3765", "Se": "0.0000 0.0000 0.5747", "Pt": "0.6667 0.6667 0.6331"}}, "run_times": ["r²SCAN+rVV10 relaxation in VASP, 13 runs (3 to 6 atoms): 53 to 682 s each on 8 vCPUs (AMD EPYC, Intel Xeon).", "r²SCAN+rVV10 relaxation in VASP, 8 runs (3 to 6 atoms): 103 to 817 s each on 16 vCPUs (AMD EPYC).", "r²SCAN+rVV10 single point and bands in VASP, 2 runs (6 atoms): 197 to 276 s each on 16 vCPUs (AMD EPYC).", "r²SCAN+rVV10 single points in VASP, 2 runs (6 atoms): 1,429 to 2,663 s each on 8 vCPUs (AMD EPYC).", "rev-vdW-DF2 relaxation in VASP, 18 runs (3 to 6 atoms): 31 to 747 s each on 8 vCPUs (AMD EPYC, Intel Xeon).", "rev-vdW-DF2 single point and bands in VASP, 2 runs (6 atoms): 143 to 360 s each on 8 vCPUs (AMD EPYC).", "rev-vdW-DF2 single point and bands with spin–orbit coupling in VASP, 2 runs (6 atoms): 484 to 602 s each on 16 vCPUs (Intel Xeon).", "rev-vdW-DF2 single points in VASP, 2 runs (6 atoms): 540 to 1,486 s each on 8 vCPUs (AMD EPYC, Intel Xeon).", "optB86b-vdW relaxation in VASP, 18 runs (3 to 6 atoms): 41 to 642 s each on 8 vCPUs (AMD EPYC, Intel Xeon).", "optB86b-vdW single point and bands in VASP, 2 runs (6 atoms): 162 to 322 s each on 8 vCPUs (AMD EPYC).", "optB86b-vdW single points in VASP, 2 runs (6 atoms): 941 to 1,093 s each on 8 vCPUs (AMD EPYC).", "LDA relaxation in VASP, 18 runs (3 to 6 atoms): 16 to 819 s each on 8 vCPUs (AMD EPYC, Intel Xeon).", "LDA single point and bands in VASP, 2 runs (6 atoms): 146 to 387 s each on 8 vCPUs (AMD EPYC).", "LDA single points in VASP, 2 runs (6 atoms): 509 to 641 s each on 8 vCPUs (AMD EPYC).", "HSE06-D3(BJ) single point in VASP, 4 runs (6 atoms): 903 to 1,621 s each on 32 vCPUs (AMD EPYC).", "r²SCAN+rVV10 single points with spin in VASP, 2 runs (6 atoms): 790 to 845 s each on 8 vCPUs (AMD EPYC).", "r²SCAN+rVV10 single points of the layers, together and alone, in VASP, 2 runs (6 atoms): 291 to 482 s each on 8 vCPUs (AMD EPYC, Intel Xeon)."]}